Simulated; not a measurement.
{"formula": "IrAl4Ge", "space_group": "I4_1/amd", "property": "electron–phonon coupling and superconductivity", "method": {"name": "Harmonic phonons and their coupling to the electrons by linear response in PBEsol, with spin–orbit coupling, and then the isotropic Eliashberg equations, with an assumed μ* of 0.13, the conventional value (arXiv:cond-mat/9604124), which we take at the phonons' root mean square energy", "program": "dft", "known_error": "In our tests on 11 heavy superconductors it gave 0.4 to 3.4 times the measured transition temperatures, and typically 0.8 times."}, "notes": ["The mesh of phonons stands for a supercell 12 Å wide. The electrons' smearing of 0.4 eV, with which the phonons were calculated, can hide a weak charge-density wave. For the sums over the Fermi surface, the phonons and their coupling were interpolated onto a much denser mesh.", "A transition temperature of zero means that none was found down to 0.1 K.", "It's in PBEsol since we don't run r²SCAN's linear response with spin–orbit coupling."], "caution": "Some of these results are doubtful; see the notes after them.", "values": {"electron_phonon_coupling_lambda": 0.33, "lambda_by_the_element_that_moves": {"Ir": 0.09, "Al": 0.18, "Ge": 0.07}, "three_lowest_branches_share_of_lambda_percent": 20, "most_strongly_coupled_share_of_the_zone_that_gives_half_of_lambda_percent": 47, "superconducting_temperature_K": 0.0, "superconducting_temperature_at_other_mu_star_K": {"0.10": 0.23, "0.16": 0}, "superconducting_temperature_anisotropic_K": 0.0, "sommerfeld_coefficient_with_phonon_enhancement_mJ_per_K2_per_mol_of_formula_units": 4.8, "states_of_both_spins_at_fermi_level_per_eV_per_atom": 0.26, "plasma_energy_eV": 4.5, "root_mean_square_fermi_speed_1e6_m_per_s": 0.73, "coupling_weighted_logarithmic_mean_phonon_energy_meV": 20, "coupling_weighted_root_mean_square_phonon_energy_meV": 26, "lambda_times_mean_square_phonon_energy_meV2": 230, "phonon_energy_below_which_half_of_lambda_lies_meV": 20, "highest_phonon_energy_meV": 49}, "structure": {"origin_choice": 2, "cell": {"a": 5.985, "c": 11.818}, "sites": [["Ir", "4a", 0, 0.75, 0.125], ["Al", "16f", 0.227, 0, 0], ["Ge", "4b", 0, 0.25, 0.375]], "relaxed_in": "r²SCAN", "starting_structure": "a calculated one from the Alexandria database"}, "ground_state": {"method": "r²SCAN", "program": "dft", "energy_above_hull_meV_per_atom": 0, "magnetic_order": "none"}, "notes_on_the_results": {"notes": ["The values aren't for the structure given, but for the one to which it relaxes again in PBEsol without spin–orbit coupling, where its volume is 0.4% smaller.", "The density of states is averaged over much less than 0.1 eV, and a mean over that range differs from it.", "With an eighth of the points on the mesh for the Fermi surface, λ comes out within 1%. The full mesh's density of states is within 3% of the converged one. The phonons' own mesh wasn't refined. The phonons were calculated directly at none of the wavevectors that would double the primitive cell, so an instability there could be missed."]}, "run_times": {"this_property": ["PBEsol single point, 2 runs (12 atoms): 3 s (75 k-points) and 9 s (432 k-points) on 4 vCPUs (Intel Xeon).", "PBEsol relaxation (12 atoms, 200 k-points, 5 steps): 9 s on 4 vCPUs (Intel Xeon).", "PBEsol+SOC DFPT electron–phonon coupling with its ground state, Boltzmann resistivity and Eliashberg equations (12 atoms, 243 k-points, 9-point q-mesh, 4,608-point fine k- and q-mesh): 2.6 h on 60 vCPUs (Intel Xeon).", "Together these used 157 vCPU-hours."]}}